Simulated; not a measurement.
{"material": "amorphous Si₈₁H₁₉ at 2.066 g/cm³", "family": "covalent amorphous films", "design": {"base": "Si", "second": "H", "second_percent": 19, "third": null, "third_percent": 0, "fourth": null, "fourth_percent": 0, "packing": 92}, "nominal_atomic_percent": {"H": 19.0, "Si": 81.0}, "method": "One cell of this glass, which learned potentials quenched from the melt and DFT then relaxed. One cell's values scatter about the glass's. Springs hindered gas molecules from forming while it was hot, and where there is Si they also hinder any O from bonding to C or H. The density is an input. So fast a quench leaves far more dangling bonds than a real film has, and the composition may really crystallise or unmix. VASP then calculated the cells in r²SCAN+rVV10 at one k-point, without spin. A cell counts as relaxed if no force is over 0.15 eV/Å. A learned potential proposes how the ions follow a strain or a field, and directions in which it slides are pinned. That can leave one cell's modulus a fifth too high. The moduli are Voigt's averages, an upper bound. Neighbours are counted within 0.4 Å of the sum of their covalent radii but not across four-membered rings, and their means are over the atoms other than hydrogen. The mean bond length averages each kind of bond's median, and leaves out bonds to hydrogen. The formation energy is from the elements' crystals and molecules, whose runs had their own cutoff and k-meshes, with no correction. The electrons' responses are plain r²SCAN's. The spectrum is of independent electrons on a finer mesh, with the empty bands raised by HSE06's shift. The index is at 633 nm, from ε∞ in a finite field, with that spectrum's dispersion. A defect's absorption can pull a cell's index below √ε∞.", "check_against_measurements": {"summary": "Against measurements on deposited films, at their measured densities, this method's mean error, and its root-mean-square error in a change, were: Young's modulus 15% high and 31% (9 cases, and 4 with no value); index 31% high and 76% (10 cases, and 7 with no value); dielectric constant κ 4% low and 23% (13 cases, and 1 with no value). Over amorphous materials of all sorts, they were 1% high and 2% for 50 bond lengths, and 1% high and 13% for 53 coordination numbers. The index did no better than predicting no change. No formation energy or thermal conductivity was compared.", "properties": {"Young's modulus": {"bar": "missed, with an error in a change of 31%, against a bar of 22% and 143% for predicting no change", "least_change_taken_as_resolved": "37%"}, "dielectric constant κ": {"bar": "missed, with an error in a change of 23%, against a bar of 15% and 40% for predicting no change", "least_change_taken_as_resolved": "27%"}, "mean bond length": {"bar": "missed, with an error in a change of 2.7% among films, against a bar of 2% and 22% for predicting no change", "least_change_taken_as_resolved": "4%"}, "mean coordination number": {"bar": "missed, with an error in a change of 13% (15% among films), against a bar of 10% and 69% for predicting no change", "least_change_taken_as_resolved": "17%"}}, "failed": {"refractive index": "an error in a change of 76%, against a bar of 3.5% and 18% for predicting no change"}}, "doubts": ["Its gap in r²SCAN is under 0.25 eV on the spectrum's finer mesh, and defect levels often inflate such a cell's ε∞, which here is 11.9."], "atoms_in_the_cell": {"H": 22, "Si": 94}, "density_g_per_cm3": 2.066, "youngs_modulus_gpa": 77.035, "mean_coordination": 3.979, "mean_bond_length_angstrom": 2.362, "formation_energy_ev_per_atom": 0.222, "pressure_gpa": -0.123, "static_dielectric_constant": 13.224, "refractive_index": 3.725, "bulk_modulus_gpa": 47.821, "shear_modulus_gpa": 31.276, "electronic_dielectric_constant": 11.922, "hse06_gap_between_levels_at_gamma_ev": 0.655, "failures": [], "structure_from_the_learned_potential": {"cubic_cell_side_angstrom": 12.886, "positions_angstrom": {"H": [[12.636, 2.887, 8.405], [2.874, 5.544, 11.892], [5.595, 1.922, 10.292], [5.427, 4.828, 8.094], [1.423, 2.695, 9.708], [11.776, 5.951, 10.202], [9.046, 4.003, 4.519], [7.785, 1.495, 12.856], [7.423, 5.682, 12.693], [0.557, 3.765, 11.965], [3.109, 2.181, 12.555], [4.836, 5.732, 9.946], [8.439, 5.762, 7.802], [6.408, 7.339, 8.272], [7.808, 3.843, 8.557], [3.767, 2.819, 9.74], [7.921, 6.215, 10.41], [10.12, 0.601, 11.697], [11.317, 4.712, 8.115], [9.34, 3.569, 11.535], [5.395, 3.226, 12.417], [1.149, 5.077, 10.704]], "Si": [[12.159, 9.531, 9.838], [11.623, 10.69, 2.287], [7.793, 0.974, 1.373], [1.249, 12.22, 4.091], [7.421, 8.735, 5.64], [12.408, 3.27, 0.036], [5.998, 11.255, 12.389], [0.172, 3.147, 3.798], [7.65, 1.822, 5.877], [2.981, 8.793, 5.758], [5.39, 0.389, 7.33], [5.949, 2.704, 4.575], [6.357, 1.096, 9.317], [4.553, 8.822, 10.516], [0.028, 0.939, 2.972], [1.583, 6.318, 10.018], [9.29, 12.161, 7.418], [5.923, 1.932, 2.35], [9.934, 1.315, 8.413], [0.212, 12.083, 12.107], [9.197, 6.153, 6.579], [8.698, 8.174, 2.069], [12.058, 1.795, 7.583], [3.446, 12.766, 4.29], [10.858, 12.793, 3.242], [0.325, 12.671, 7.988], [7.931, 2.411, 8.167], [3.981, 11.522, 7.656], [2.486, 2.107, 1.03], [6.055, 8.87, 12.248], [2.457, 12.761, 8.992], [10.174, 0.045, 10.309], [10.018, 4.317, 1.826], [4.936, 7.301, 0.712], [4.676, 8.932, 2.303], [8.309, 5.947, 2.65], [11.102, 4.811, 6.64], [3.541, 5.289, 3.806], [0.88, 8.336, 11.016], [10.632, 8.813, 3.352], [6.938, 8.703, 7.948], [1.263, 8.102, 2.915], [11.507, 2.801, 5.548], [11.577, 10.272, 0.017], [7.734, 11.538, 1.012], [2.415, 11.917, 11.313], [10.535, 11.747, 5.469], [6.634, 11.795, 10.179], [1.115, 10.427, 2.534], [5.424, 3.691, 0.951], [4.002, 0.646, 2.097], [6.609, 5.66, 1.062], [5.593, 4.979, 4.958], [9.405, 2.556, 4.639], [7.288, 12.433, 6.206], [1.743, 4.303, 5.069], [12.495, 8.48, 7.833], [3.298, 4.265, 1.679], [6.448, 10.653, 4.82], [3.964, 12.111, 0.237], [3.014, 10.191, 1.094], [12.527, 7.772, 4.476], [0.124, 5.851, 5.828], [4.464, 5.035, 6.978], [12.202, 7.904, 12.647], [12.873, 11.53, 5.946], [7.541, 6.407, 4.857], [2.928, 3.237, 6.813], [8.954, 7.25, 10.715], [2.691, 9.625, 11.684], [8.838, 11.069, 10.018], [4.217, 1.625, 5.706], [9.653, 9.536, 5.341], [3.343, 7.646, 3.778], [1.057, 6.674, 7.786], [9.035, 8.905, 9.052], [8.362, 8.468, 12.595], [0.637, 9.319, 5.961], [2.632, 2.256, 8.967], [9.292, 10.572, 12.347], [2.831, 6.11, 0.382], [0.321, 1.16, 0.663], [10.943, 6.321, 11.39], [3.846, 6.813, 9.681], [5.418, 10.232, 8.905], [12.184, 11.859, 9.935], [10.348, 4.262, 12.398], [10.269, 8.224, 7.172], [0.649, 6.644, 1.225], [6.925, 9.902, 2.603], [12.402, 4.604, 2.012], [3.347, 7.111, 7.405], [4.158, 10.803, 5.415], [9.633, 1.866, 2.453]]}}, "structure_relaxed_by_dft": {"cubic_cell_side_angstrom": 12.886, "positions_angstrom": {"H": [[12.704, 2.969, 8.312], [2.885, 5.517, 11.872], [5.557, 1.959, 10.274], [5.45, 4.786, 8.101], [1.395, 2.673, 9.716], [11.786, 5.932, 10.22], [9.0, 4.01, 4.52], [7.765, 1.442, 12.82], [7.405, 5.691, 12.711], [0.546, 3.716, 11.941], [3.081, 2.194, 12.547], [4.794, 5.693, 9.95], [8.437, 5.746, 7.835], [6.594, 7.392, 8.417], [7.758, 3.863, 8.515], [3.755, 2.889, 9.771], [7.94, 6.247, 10.335], [10.201, 0.681, 11.739], [11.271, 4.707, 8.114], [9.307, 3.576, 11.515], [5.366, 3.208, 12.426], [1.107, 5.088, 10.717]], "Si": [[12.001, 9.539, 9.727], [11.619, 10.687, 2.265], [7.788, 0.953, 1.353], [1.256, 12.21, 4.072], [7.458, 8.734, 5.685], [12.387, 3.256, 0.022], [5.994, 11.227, 12.422], [0.201, 3.13, 3.781], [7.666, 1.808, 5.889], [3.0, 8.808, 5.774], [5.361, 0.396, 7.354], [5.962, 2.683, 4.579], [6.335, 1.106, 9.336], [4.538, 8.802, 10.507], [0.017, 0.92, 2.959], [1.558, 6.304, 9.999], [9.325, 12.25, 7.422], [5.933, 1.906, 2.353], [9.97, 1.404, 8.454], [0.203, 12.059, 12.06], [9.174, 6.12, 6.592], [8.678, 8.154, 2.065], [12.086, 1.841, 7.564], [3.446, 12.769, 4.29], [10.839, 12.781, 3.251], [0.359, 12.711, 7.979], [7.925, 2.424, 8.173], [3.985, 11.501, 7.672], [2.458, 2.096, 1.027], [6.013, 8.844, 12.262], [2.495, 12.791, 8.994], [10.171, 0.125, 10.344], [10.013, 4.319, 1.833], [4.905, 7.276, 0.744], [4.649, 8.94, 2.309], [8.297, 5.924, 2.665], [11.097, 4.805, 6.63], [3.563, 5.29, 3.801], [0.789, 8.347, 10.947], [10.633, 8.798, 3.322], [7.088, 8.756, 8.025], [1.279, 8.092, 2.908], [11.511, 2.797, 5.513], [11.572, 10.243, 12.879], [7.751, 11.518, 1.037], [2.43, 11.927, 11.3], [10.548, 11.724, 5.48], [6.601, 11.804, 10.213], [1.101, 10.415, 2.519], [5.406, 3.668, 0.963], [3.986, 0.644, 2.096], [6.588, 5.644, 1.083], [5.605, 4.965, 4.965], [9.398, 2.566, 4.639], [7.284, 12.422, 6.258], [1.746, 4.311, 5.059], [12.524, 8.436, 7.767], [3.277, 4.247, 1.69], [6.453, 10.655, 4.863], [3.97, 12.112, 0.235], [2.989, 10.196, 1.071], [12.543, 7.804, 4.473], [0.109, 5.859, 5.797], [4.486, 5.017, 6.987], [12.209, 7.872, 12.655], [0.005, 11.557, 5.942], [7.528, 6.411, 4.875], [2.919, 3.251, 6.821], [8.98, 7.25, 10.719], [2.636, 9.617, 11.651], [8.826, 11.178, 10.053], [4.208, 1.628, 5.714], [9.683, 9.517, 5.324], [3.352, 7.648, 3.795], [1.089, 6.634, 7.746], [9.296, 8.964, 9.148], [8.323, 8.446, 12.592], [0.666, 9.357, 5.943], [2.638, 2.295, 8.986], [9.266, 10.546, 12.349], [2.828, 6.081, 0.362], [0.282, 1.137, 0.645], [10.944, 6.29, 11.41], [3.824, 6.79, 9.673], [5.446, 10.216, 8.914], [12.154, 11.889, 9.888], [10.317, 4.239, 12.4], [10.29, 8.171, 7.134], [0.668, 6.623, 1.228], [6.922, 9.894, 2.634], [12.401, 4.584, 2.005], [3.378, 7.104, 7.39], [4.16, 10.82, 5.42], [9.618, 1.855, 2.452]]}}, "run_times": ["melt and quenches on learned NEPs in LAMMPS, and an anneal on PET-MAD-S 1.6, 6 runs (115 to 116 atoms): 2,136 to 4,852 s each on 4 vCPUs (AMD EPYC, Intel Xeon).", "r²SCAN+rVV10 relaxation in VASP, 6 runs (115 to 116 atoms): 225 to 1,155 s each on 16 vCPUs (AMD EPYC, Intel Xeon).", "r²SCAN response to a field in VASP, with no result: 8,788 s on 16 vCPUs (AMD EPYC).", "r²SCAN+rVV10 elastic constants in VASP, 6 runs (115 to 116 atoms): 396 to 1,229 s each on 16 vCPUs (AMD EPYC, Intel Xeon).", "HSE06 levels in VASP, 4 runs (115 to 116 atoms): 62 to 113 s each on 16 vCPUs (AMD EPYC, Intel Xeon).", "r²SCAN optical spectrum in VASP, 4 runs (115 to 116 atoms): 202 to 473 s each on 16 vCPUs (AMD EPYC, Intel Xeon).", "r²SCAN response to a field in VASP, 3 runs (115 to 116 atoms): 523 to 1,425 s each on 16 vCPUs (AMD EPYC, Intel Xeon).", "r²SCAN+rVV10 force constants in VASP, 3 runs (115 to 116 atoms): 369 to 799 s each on 16 vCPUs (AMD EPYC, Intel Xeon)."]}